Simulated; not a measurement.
{"fragment": "CO", "formula": "CO", "covered_by": "Si*, 18 in the cell, or 13.2 a nm²", "face": "C54-TiSi₂(111)", "about": "Part of a network of reactions for the thermal atomic layer deposition of TiSi2 on itself. The slab was cut from the crystal at rev-vdW-DF2's lattice (a = 4.805, b = 8.267, c = 8.541 Å), and is 6.9 Å thick, with its lowest 42% of atoms held and Si outermost. In rev-vdW-DF2 it had the lowest surface energy of 26 endings of 9 low-index faces that aren't polar, each in its smallest cell, at chemical potentials midway between those of the film's equilibria with its two neighbouring solids. In rev-vdW-DF2's tests of this slab with Cl, CO and an adatom, a finer k-mesh than the energies' moved an energy of adsorption by up to 0.01 eV (1.1%), a wider cell (where the site was the same) by 0.006 eV (0.5%), and more held layers by 0.04 eV (3.5%), where the percentages are of those energies' mean size. The film is taken to be this form of the crystal, though it may grow in another, or be amorphous.", "method": "Plane-wave PAW DFT in our DFT code. rev-vdW-DF2 made the structures and vibrations, from starts that learned potentials proposed, and r²SCAN+rVV10, optB88-vdW and RPBE are single points on those structures. optB88-vdW is close kin to rev-vdW-DF2, so their agreement shows little. RPBE has no dispersion, so it binds large fragments too weakly, to the slab and to each other. A star marks what is adsorbed. Energies are electronic, with no zero-point energy unless they say so. PET-MAD ran with D3 dispersion. The slab is Ti24Si48, with its lowest 30 atoms held, in a cell of 1.36 nm² by 25 Å, with a dipole correction. Its k-mesh is 2×2 shifted for structures and 3×3 for energies, which are extrapolated from a Gaussian smearing of 0.2 eV. Each energy had a search for lower electronic states. rev-vdW-DF2's also tested for a magnet, and the other methods have spin only where it found one. In a bond or a structure the slab's atoms are marked (s) and the layer's (l), and z is from the slab's highest atom under the layer alone. Atoms count as bonded within 1.22 times the sum of their covalent radii plus 0.1 Å, and hollows of different stacking aren't told apart. Wavenumbers are with the slab held still, so by the reduced mass the stretch of a bond to one of its atoms is too low, by up to about half where that atom is much the lighter. The layer is held still too, so the stretch of a heavy atom's bond to one of its light atoms can be several times too low. The layer serves as the surface. Its atoms stay near their places in the lowest arrangement found in which all touch the slab, and none of the slab's moves by over about 1.8 Å. Each energy is taken against that layer alone. Whatever the equation names is added to the whole layer. Whether such a layer would form, or last at a process's temperature, isn't tested here.", "the_layer_alone_in_rev-vdW-DF2": {"copies_by_their_bonds": {"Si to 4 Si and 2 Ti": 6, "Si to 2 Si and 1 Ti": 6, "Si to 3 Si and 1 Ti": 3, "Si to 1 Si": 3}, "contacts_of_bonding_length_between_copies": {"Si–Si": 27}, "it_rebuilds_the_face": "It moves atoms of the slab by up to about 1.1 Å."}, "known_errors": ["Against 9 binding energies of H, O and small molecules on Ru, Rh and Ir, derived from measurements, the mean absolute error was 0.33 eV (29% of the mean size) in rev-vdW-DF2, 0.49 (43%) in r²SCAN+rVV10, 0.33 (29%) in optB88-vdW and 0.29 (25%) in RPBE. In rev-vdW-DF2, all of them were too strong. RPBE's error is mostly that of NH₃ and two alkanes, which it binds too weakly or not at all. In rev-vdW-DF2, 7 differences between them of over 0.2 eV (0.61 on average) were 25% off, and 100% had the right sign. So rev-vdW-DF2 missed our pass mark (0.2 eV and 25%, with differences under 50% off and 85% right in sign). Trends between faces are barely tested. No measured case had a halogen, a precursor or a large ligand, or was on Mo or a compound.", "That check is of clean faces. Among spectators only two values were checked, water's binding among O on Ru and CO's barrier to burning among O on Rh (with 0.44 of a layer, against the measured 0.5), and the mean absolute error was 0.18 eV (20% of the mean size) in rev-vdW-DF2, 0.33 (37%) in r²SCAN+rVV10, 0.18 (21%) in optB88-vdW and 0.27 (30%) in RPBE. These are too few for a pass.", "A lower arrangement may exist. A fragment that is no step's reactant has seldom had such a start.", "Of 161 random states and tops on covered faces, a search twice as long from another seed found one lower by over 0.1 eV for 29 (18%), by 1.12 eV at most, and only a higher one for 25. It found one for 1 of the 2 that had none.", "In 14 random cases with no spin in the narrower cells, VASP's r²SCAN+rVV10 gave the saddles' heights over their two ends within 0.008 eV of this program's on average (1.0% of their mean size), and 0.04 eV at worst."], "search": "The learned potential PET-MAD relaxed 40 starts, and then 16 changes to the lowest. Another learned potential relaxed the lowest again, with more starts. DFT relaxed 5 of the proposed structures.", "reaction": "CO(g) → CO*", "its_energy_eV": {"covered": {"optB88-vdW": -0.9, "signs": "agree"}, "clean": {"rev-vdW-DF2": -1.33, "r²SCAN+rVV10": -1.37, "optB88-vdW": -1.28, "RPBE": -0.9}}, "rise_from_the_clean_face_eV": {"rev-vdW-DF2": 0.47, "optB88-vdW": 0.38, "signs": "agree"}, "in_rev-vdW-DF2": {"bonded": "C to 3 Si; O to 1 Si", "bonded_on_the_clean_face": "C to 1 Ti", "bonds_to_the_slab_Å": {"C1–Si(l)": [1.92, 1.99], "C1–Si(s)": [1.97], "O2–Si(l)": [1.71]}, "own_bonds_Å": {"C1–O2": 1.38}, "bader_charge_e": -2.45, "bader_charges_e": {"C1": -1.12, "O2": -1.33}, "work_function_eV": {"the_layer_alone": 4.98, "with_it": 4.96}, "structure_Å": "C1 0.00 0.00 1.62; O2 -1.04 0.61 2.29; Si(s) 0.59 0.82 -0.07; Si(l) -0.27 -1.84 1.14; Si(l) 1.86 0.28 2.26; Si(l) -2.27 1.60 1.63"}, "notes_on_the_results": {"doubts": ["CO* moves an atom of the slab or the layer by 1.23 Å, so it doesn't simply lie on the face as that was cut."]}, "run_times": ["a search for a fragment's layers with the learned potential PET-MAD (102 atoms): 2,171 s on 16 vCPUs (AMD EPYC).", "anneals by molecular dynamics, and relaxations with a learned potential, and not DFT (90 atoms): 84 s on one shared H100.", "relaxations with a learned potential, and not DFT, 2 runs (90 to 92 atoms): 1 to 5 s each on one shared H100.", "rev-vdW-DF2 relaxation of a slab in our DFT code, 10 runs (90 to 92 atoms): 55 to 399 s each on 16 vCPUs (AMD EPYC, Intel Xeon).", "rev-vdW-DF2 single point on a slab in our DFT code, with a search for lower electronic states, 4 runs (90 to 92 atoms): 19 to 688 s each on 16 vCPUs (AMD EPYC, Intel Xeon).", "a search for a fragment's poses with the learned potential PET-MAD (92 atoms): 199 s on 16 vCPUs (AMD EPYC).", "r²SCAN+rVV10 single point on a slab in our DFT code, with a search for lower electronic states, 2 runs (90 to 92 atoms): 278 to 379 s each on 16 vCPUs (Intel Xeon).", "optB88-vdW single point on a slab in our DFT code, with a search for lower electronic states, 2 runs (90 to 92 atoms): 87 to 169 s each on 16 vCPUs (Intel Xeon).", "RPBE single point on a slab in our DFT code, with a search for lower electronic states, 2 runs (90 to 92 atoms): 45 to 117 s each on 16 vCPUs (Intel Xeon).", "rev-vdW-DF2 force constants of an adsorbate by finite differences in our DFT code (92 atoms): 159 s on 16 vCPUs (AMD EPYC)."]}